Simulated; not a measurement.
{"what": "The least recoil energy that knocks O off a surface, as in sputtering and in the ion step of plasma atomic layer etching", "surface": "bare amorphous HfO₂", "kick": "It's given to the O atom, along the outward normal.", "series": "Other records change the material, its ending, the modifier, its coverage, the kicked atoms or the angle.", "method": "Born–Oppenheimer molecular dynamics in plane-wave PAW DFT, with r²SCAN in VASP, a cutoff of 400 eV and no dipole correction. It has Γ alone, Gaussian smearing of 0.08 eV, whose free energy it follows, and the PAW files H, Hf_pv and O.", "search": "The kicked atoms are given one common velocity, and the rest start still, at 0 K. Velocity Verlet moves them on VASP's forces, with no thermostat and a time step that keeps each move under about 0.1 Å. As bonds stretch, the electrons are solved again from spin-polarised starts, and a lower state is taken. A trial near the threshold then goes back to about where that state became the lower. The energy that it still gains is added to the outward motion of the kicked atoms and their ligands. A trial ends once the leading atom has turned back, or has come clear, with whatever it carries, by 2.5 Å more than the covalent radii's sum and at least 4 Å, or by 0.8 Å less once it's over the whole slab and pulled by under 0.2 eV/Å. One that does neither in 1.6 ps or 700 steps, or that nears the slab's next image, counts as not leaving. One that is clear counts as leaving if it has energy to spare. That is its kinetic energy along the normal, less the binding that remains and the numerical drift of the total energy, of which a hot molecule, or one with atoms that weren't kicked, is charged only its rise's share. The binding comes from the slab and the fragment calculated apart, each neutral and as it stands. Kicks are tried until one that takes it off and one that doesn't lie within 6%. That assumes that a stronger kick never does less, which can fail where the atom runs into others or can take them with it. Where that seemed likely, a weaker kick was tried too.", "limits": "This is one site and one direction, and counts only the first flight. What leaves is taken to be neutral, and the electrons stay in their lowest state that was found. Their total spin is free to change, which a real flight may be too quick for, and would then cost more. There are no vibrations, which would spread the threshold, and no spin–orbit coupling, which would lower it for a heavy open-shell atom. It isn't the ion energy at which sputtering begins, since an ion passes on only part of its energy, and that has to be turned outwards.", "check_against_measurements": "Three thresholds in r²SCAN were checked against electron-beam damage. A threshold's largest part is the energy to free an atom, which was checked by 24 elements' cohesive energies, without zero-point or spin–orbit terms. In r²SCAN those are a mean of 0.36 eV (6%) off, and the differences between elements 0.51 eV (25%), of which 94% have the right sign. The three thresholds meet the marks that were set beforehand, and those differences miss theirs, of 20%. Neither check has a surface of this sort, so it's unchecked.", "slab": "Hf₂₈H₆O₅₉, over 119 Å². The slab was cut from a glass that the learned potential PET-MAD-S 1.6 quenched from the melt, and that r²SCAN+rVV10 relaxed to zero stress. Its lower part is held, and carries three split water molecules. That potential placed the water, and annealed the slab, and r²SCAN+rVV10 then chose among several forms. This is one patch of 1.2 nm² of one glass, whose sites differ from each other and from other patches'. Its lattice is r²SCAN+rVV10's, from our DFT code. Its free atoms were relaxed in r²SCAN in VASP, to a largest force of 0.04 eV/Å.", "threshold_in_r²SCAN": {"eV": 10.2, "between_eV": [9.915, 10.46], "found": "where the spare energy vanishes, by interpolation", "the_O_leaves_just_above_it_as": "O", "ratio_to_the_frozen_removal_energy": 1.06}, "the_kicked_atoms": {"about": "In r²SCAN, before the kick. Bonds are judged by distance, up to 1.25 times the covalent radii's sum, but none is counted between a compound's cations, and only one for an H on a non-metal. Bader's charges scatter by about 0.1 e between like atoms.", "kicked_mass_Da": 16.0, "depth_of_the_O_under_the_highest_atom_Å": 0.0, "bonds_to_the_rest_Å": {"O–Hf": [1.97, 2.0]}, "Bader_charges_e": {"the_kicked_O": -1.25, "mean_of_the_atoms_that_hold_it": {"Hf": 2.56}}, "the_slab's_gap_on_these_k_points_eV": 4.3}, "frozen_removal_energy": {"about": "The energy to take the kicked atoms far away with every atom frozen, theirs and the slab's, as single points on the r²SCAN structure. The slab and the free atoms are each neutral, and each the lowest that a few starting spins led to. The other methods start from r²SCAN's electronic states, and only rVV10 has long-range dispersion. Nothing relaxes, so it's more than a desorption energy.", "eV": {"r²SCAN": 9.57, "r²SCAN+rVV10": 9.62, "PBEsol": 9.9, "RPBE": 9.02, "HSE06": 9.27}, "the_methods": "agree that it costs energy", "spread_eV": 0.89, "spread_%_of_r²SCAN's": 9.3, "moments_in_r²SCAN_μB": {"free O": 2, "the slab that is left": 0.0}}, "trials_in_r²SCAN": [{"kick_eV": 9.915, "outcome": "O comes clear, but would fall back", "after_fs": 98, "steps_calculated": 49, "highest_rise_Å": 3.79, "kinetic_energy_along_the_normal_eV": 0.2, "binding_that_remains_eV": 0.39, "spare_eV": -0.32, "gained_by_changes_of_spin_state_eV": 0.05, "drift_of_the_total_energy_%_of_the_kick": 1.3}, {"kick_eV": 10.46, "outcome": "O leaves", "after_fs": 71, "steps_calculated": 44, "highest_rise_Å": 3.76, "kinetic_energy_along_the_normal_eV": 0.84, "binding_that_remains_eV": 0.38, "spare_eV": 0.33, "gained_by_changes_of_spin_state_eV": 0.07, "drift_of_the_total_energy_%_of_the_kick": 1.3}, {"kick_eV": 13.7, "outcome": "O leaves", "after_fs": 44, "steps_calculated": 43, "highest_rise_Å": 3.82, "kinetic_energy_along_the_normal_eV": 4.24, "binding_that_remains_eV": 0.37, "spare_eV": 3.75, "gained_by_changes_of_spin_state_eV": 0.12, "drift_of_the_total_energy_%_of_the_kick": 0.8}], "the_slowest_flight_that_left": {"about": "In r²SCAN, after the kick of 10.46 eV. The rise, the kinetic energy and the pull are along the normal, for the centre of mass of the kicked atoms with any ligands that hung on them, less any that have broken away. Their moment is that within the PAW spheres, which hold only part of it.", "columns": ["fs", "rise_Å", "kinetic_energy_eV", "the_cell's_potential_energy_eV", "pull_back_eV_per_Å", "moment_μB"], "rows": [[4.93, 0.54, 8.71, 1.78, 5.39, 0.0], [10.66, 1.07, 5.61, 4.83, 5.84, 0.0], [16.67, 1.5, 3.42, 6.89, 3.75, 0.62], [25.9, 2.02, 2.14, 8.12, 1.53, 1.07], [36.91, 2.53, 1.5, 8.71, 0.99, 1.17], [49.61, 3.03, 1.11, 9.09, 0.6, 1.26], [63.8, 3.52, 0.89, 9.31, 0.32, 1.32]], "hardest_pull_eV_per_Å": 6.02, "at_a_rise_of_Å": 0.89, "as_O_comes_clear": {"angle_from_the_normal_deg": 26, "kinetic_energy_of_its_sideways_motion_eV": 0.2, "kinetic_energy_of_the_slab_eV": 0.18, "largest_move_of_an_atom_of_the_slab_Å": 0.25}}, "least_energy_of_a_particle_that_could_give_the_kick": {"about": "By the kinematics of one elastic head-on collision, from the r²SCAN threshold. They hold only for one direct hit from behind the atom, as by an electron that has crossed a thin foil, and aren't thresholds for a plasma's ions.", "an_ion_eV": {"He": 15.9, "Ne": 10.3, "Ar": 12.5, "Kr": 18.9, "Xe": 26.3}, "an_electron_keV": 69.5}, "tests_of_the_method": {"The frozen removal energy in r²SCAN on a shifted 2×2 mesh": {"eV": 9.59, "difference_eV": 0.01, "difference_%": 0.1}}, "structure": {"about": "In Å, with atoms counted from 0.", "cell": [[11.045, 0.0, 0.0], [-0.301, 10.819, 0.0], [0.0, 0.0, 25.1]], "symbols": ["O", "O", "O", "Hf", "Hf", "O", "O", "O", "Hf", "O", "Hf", "Hf", "O", "O", "O", "O", "O", "Hf", "O", "Hf", "Hf", "O", "O", "Hf", "O", "O", "O", "O", "O", "Hf", "O", "O", "Hf", "O", "Hf", "Hf", "O", "Hf", "O", "O", "O", "O", "O", "O", "O", "O", "Hf", "Hf", "Hf", "O", "O", "Hf", "O", "O", "Hf", "O", "O", "O", "O", "Hf", "O", "Hf", "O", "Hf", "O", "O", "O", "O", "Hf", "O", "Hf", "O", "Hf", "Hf", "O", "O", "O", "O", "Hf", "O", "O", "O", "O", "Hf", "O", "H", "H", "O", "H", "H", "O", "H", "H"], "positions": [[4.261, 1.958, 4.916], [9.528, 8.735, 4.066], [10.165, 4.413, 4.75], [1.026, 4.792, 4.981], [-0.088, 9.996, 4.558], [4.146, 7.474, 2.655], [6.901, 8.256, 4.61], [1.971, 3.436, 3.627], [3.057, 7.979, 4.209], [5.046, 4.194, 6.951], [2.333, 1.742, 4.914], [5.618, 2.347, 6.356], [9.872, 0.572, 5.287], [7.57, 2.533, 5.751], [1.544, 9.102, 3.87], [0.983, 5.385, 6.872], [2.018, 6.307, 4.3], [8.725, 8.243, 5.782], [9.403, 6.454, 6.39], [8.717, 4.309, 6.109], [5.617, 9.168, 6.042], [10.53, 9.066, 6.431], [4.153, 6.135, 8.337], [3.988, 3.956, 8.719], [4.279, 2.08, 8.061], [5.564, 0.263, 6.567], [1.72, 0.124, 5.932], [3.958, 7.954, 6.117], [6.887, 7.56, 6.973], [8.797, 1.012, 6.78], [7.66, 9.826, 6.836], [9.74, 2.813, 7.216], [-0.152, 6.857, 7.828], [7.726, 4.499, 7.956], [0.732, 10.249, 7.7], [0.517, 3.438, 7.92], [1.548, 3.061, 6.13], [6.206, 5.764, 7.69], [1.466, 8.172, 7.661], [9.428, 8.085, 8.851], [9.953, 0.189, 8.285], [10.309, 5.052, 8.597], [6.846, 1.814, 8.203], [5.725, 4.431, 9.626], [5.192, 9.052, 8.168], [2.834, 10.185, 8.486], [5.104, 0.276, 8.621], [3.387, 7.977, 8.179], [7.377, 8.719, 8.748], [0.986, 1.496, 8.378], [3.762, 2.984, 10.555], [7.399, 3.091, 9.653], [-0.08, 3.122, 10.171], [0.493, 6.809, 9.892], [5.033, 4.179, 11.792], [6.765, 6.893, 9.406], [0.487, 9.919, 9.775], [4.431, 0.322, 10.496], [6.651, 10.425, 9.583], [10.745, 1.034, 10.022], [8.349, 4.686, 10.694], [10.314, 5.108, 10.573], [8.743, 1.648, 10.399], [2.342, 10.195, 10.899], [2.014, 4.15, 9.164], [6.264, 2.487, 11.195], [7.927, 8.66, 10.936], [3.036, 8.138, 10.255], [10.242, 8.567, 10.798], [6.238, 5.709, 12.332], [7.541, 6.518, 11.193], [4.489, 2.846, 13.132], [7.645, 10.766, 11.262], [4.928, 1.073, 12.316], [1.539, 1.284, 11.114], [9.677, 10.437, 11.431], [6.64, 0.141, 12.674], [0.854, 4.959, 11.808], [1.889, 3.319, 11.031], [9.548, 6.765, 11.59], [3.351, 5.323, 11.563], [3.11, 10.625, 12.652], [0.979, 8.434, 11.927], [1.96, 6.804, 11.282], [6.962, 5.309, 5.578], [6.879, 6.044, 4.958], [6.892, 8.544, 3.691], [1.034, 0.885, 3.479], [0.503, 1.544, 3.021], [2.618, 3.776, 3.006], [4.565, 9.685, 4.312], [4.377, 10.627, 4.22], [3.936, 6.808, 2.0]], "held_atoms": [0, 1, 2, 3, 4, 5, 6, 7, 8, 9, 10, 11, 12, 13, 14, 15, 16, 17, 18, 19, 20, 21, 24, 25, 26, 27, 28, 29, 30, 31, 32, 33, 34, 35, 36, 37, 38, 42, 44, 47, 84, 85, 86, 87, 88, 89, 90, 91, 92], "kicked_atoms": [71], "direction_of_the_kick": [0, 0, 1], "moves_of_over_0.2_Å_by_the_end_of_the_trial_at_10.46_eV": {"O 65": [0.05, 0.13, 0.21], "O 71": [0.65, -0.56, 3.76]}}, "run_times": ["r²SCAN relaxation in VASP (93 atoms): 568 s on 16 vCPUs (AMD EPYC).", "single point in VASP (r²SCAN), 7 runs (92 to 93 atoms): 109 to 1,043 s each on 16 vCPUs (AMD EPYC, Intel Xeon).", "single points of a free atom or molecule in VASP, in several spin states (r²SCAN) (1 atoms): 37 s on 16 vCPUs (AMD EPYC).", "a leg of a r²SCAN trajectory in VASP, 6 runs (93 atoms): 3,116 to 4,701 s each on 16 vCPUs (AMD EPYC, Intel Xeon).", "single points in VASP (r²SCAN, r²SCAN+rVV10, PBEsol, RPBE), 2 runs (92 to 93 atoms): 222 to 237 s each on 16 vCPUs (AMD EPYC, Intel Xeon).", "single points of a free atom or molecule in VASP, in several spin states (r²SCAN, r²SCAN+rVV10, PBEsol, RPBE) (1 atoms): 45 s on 16 vCPUs (AMD EPYC).", "r²SCAN single point in VASP, with Bader's charges by critic2 (93 atoms): 232 s on 16 vCPUs (AMD EPYC).", "single points in VASP (r²SCAN, HSE06), 2 runs (92 to 93 atoms): 943 to 949 s each on 16 vCPUs (AMD EPYC, Intel Xeon).", "single points of a free atom or molecule in VASP, in several spin states (r²SCAN, HSE06) (1 atoms): 55 s on 16 vCPUs (AMD EPYC)."]}